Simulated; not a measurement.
{"material": "amorphous Zr₃₇La₃₆Hf₂₇ oxynitride with 30% N", "nominal_atomic_percent": {"Hf": 10.45, "La": 13.94, "N": 18.38, "O": 42.9, "Zr": 14.33}, "how_its_cells_were_made": "The learned potential PET-MAD-S 1.6 cooled 6 melts of about 99 atoms (starting temperature 4300 to 4500 K) at 95 to 99 K/ps, with its pressure corrected to DFT's, to 45% of their starting temperature, and then to 300 K in a few ps. VASP, in r²SCAN+rVV10 without spin, then relaxed each glass's atoms and volume at 0 K. Springs kept the hot anions from pairing. So fast a quench leaves more disorder than a real glass has, and the composition may really crystallise or unmix.", "cells": 6, "density": {"method": "The volume that VASP's r²SCAN+rVV10 gave after the learned potential's quench.", "known_error": "It was 4% from the measured density (root mean square) in 45 oxide glasses and dense films.", "g_per_cm3": 6.81}, "thermal_conductivity": {"method": "Calculated by the harmonic theory of Allen and Feldman, in r²SCAN+rVV10 without spin, by our plane-wave PAW DFT code. That relaxed each cell's atoms again at its volume, to 0.003 eV/Å, and found its force constants by perturbation theory, at 500 eV and Γ. They were interpolated to 4×4×4 wavevectors, with the long-ranged forces of the Born charges. A mode's diffusivity sums its couplings to the others by the heat flux, and we gave that sum's delta function a Gaussian's standard deviation of 0.96 to 1 meV, which is four spacings of the lower half of the modes. The modes have Bose–Einstein statistics, and the structure is frozen at every temperature. Anharmonicity, the long free paths of sound waves, any electrons' heat and a film's interfaces are left out.", "known_error": "It usually reads low, and it failed its check on films. For about 55 bulk oxide glasses at room temperature, it gave a median 0.8 of the measured value, and 0.65 to 1.1 for eight in ten. About a quarter of those were measured as diffusivities, which we multiplied by our own heat capacities. For 19 oxide and nitride films the median was 0.8 too, but that range was 0.5 to 1.6, and it predicted the changes between one laboratory's films no better than assuming none. In–Zn and In–Ga–Zn oxides read 0.45 to 0.75, and no oxide of Hf or Zr could be checked. Other temperatures are nearly unchecked, and the cold values can be much lower still, as Si₃N₄'s was at 100 K.", "numerical_tests": "In tests on three to fourteen oxide cells each, other k-points, a higher cutoff or HSE06 moved the value at 300 K by under 2%. Twice the atoms moved Al₂O₃'s by 2%, and SiO₂'s by −1 ± 8%. VASP's force constants, with our own sum, agreed within 3% in two cells.", "cautions": ["Some of these results are doubtful; see the notes after them."], "at_300_k_w_per_m_k": 0.763, "its_standard_error_over_the_cells": 0.01, "by_cell_at_300_k_w_per_m_k": {"1": 0.77, "2": 0.775, "3": 0.791, "4": 0.744, "5": 0.711, "6": 0.79}, "thermal_diffusivity_at_300_k_mm2_per_s": 0.343, "by_temperature_w_per_m_k": {"100 K": 0.408, "150 K": 0.547, "200 K": 0.647, "250 K": 0.716, "300 K": 0.763, "400 K": 0.822, "500 K": 0.853, "600 K": 0.872}, "notes_on_the_results": {"cautions": ["In cell 6, the Bragg reflections are near or over our limit for a glass, so there may be some crystalline order.", "In cell 4, some interpolated modes away from Γ are imaginary, and are left out."]}}, "minimum_thermal_conductivity": {"method": "Cahill and Pohl's formula, for comparison, with the speeds of sound from Voigt's averages of VASP's r²SCAN+rVV10 elastic constants. For those a learned potential proposed how the ions follow a strain.", "known_error": "For about 75 oxides and nitrides, the value at 300 K was a median 1.0 times the measured one, and 0.7 to 1.6 for eight in ten. Such cells' Young's moduli average about a fifth under the measured ones, so the speeds are probably a tenth low.", "longitudinal_and_transverse_speeds_km_per_s": [4.76, 2.46], "at_300_k_w_per_m_k": 0.81, "at_high_temperature_w_per_m_k": 0.89}, "thermodynamics": {"method": "Our harmonic sums over the same r²SCAN+rVV10 modes of our DFT code, at constant volume.", "known_error": "They weren't checked against measurements. They leave out anharmonicity, expansion, the glass transition and the configurational entropy.", "heat_capacity_j_per_g_k": {"100 K": 0.149, "150 K": 0.216, "200 K": 0.266, "250 K": 0.301, "300 K": 0.327, "400 K": 0.358, "500 K": 0.375, "600 K": 0.386}, "vibrational_entropy_at_300_k_j_per_k_and_mole_of_atoms": 22.4, "zero_point_energy_mev_per_atom": 60.8}, "vibrations": {"method": "Our sums over the same harmonic r²SCAN+rVV10 modes and Allen–Feldman diffusivities of our DFT code, with the cells pooled. A participation ratio is 1 where all atoms share a mode's energy equally.", "known_error": "They weren't checked against measurements. In four cells of various glasses, VASP's wavenumbers agreed within about 5 cm⁻¹ (root mean square). So small a cell describes the lowest band poorly, and overstates a localised mode's participation ratio.", "columns": ["per cent of the modes", "their mean diffusivity in mm²/s", "per cent of the conductivity at 300 K", "their mean participation ratio at Γ", "per cent of the infrared intensity at Γ, by the Born charges of every cell"], "by_wavenumber_per_cm": {"0 to 50": [2.4, 0.824, 7.3, 0.2, 0.2], "50 to 100": [9.6, 0.484, 16.8, 0.24, 1.2], "100 to 150": [11.5, 0.399, 16.5, 0.29, 2.3], "150 to 200": [9.7, 0.33, 11.2, 0.35, 4.5], "200 to 250": [9.1, 0.261, 8.0, 0.37, 7.3], "250 to 300": [8.0, 0.268, 6.8, 0.34, 11.9], "300 to 350": [8.0, 0.291, 7.0, 0.34, 17.2], "350 to 400": [7.2, 0.316, 6.4, 0.32, 13.4], "400 to 450": [6.6, 0.307, 5.4, 0.31, 11.3], "450 to 500": [6.6, 0.294, 4.7, 0.27, 8.8], "500 to 550": [5.8, 0.292, 3.8, 0.28, 7.5], "550 to 600": [4.6, 0.285, 2.7, 0.26, 6.3], "600 to 650": [2.8, 0.265, 1.4, 0.23, 2.6], "650 to 700": [2.9, 0.246, 1.2, 0.2, 1.9], "700 to 750": [2.3, 0.204, 0.7, 0.14, 1.5], "750 to 800": [2.1, 0.112, 0.3, 0.1, 1.3], "800 to 850": [0.7, 0.072, 0.1, 0.04, 0.8], "850 to 900": [0.1, 0.034, 0.0, 0.02, 0.1]}}, "dielectric_response": {"method": "Perturbation theory in r²SCAN+rVV10 by our DFT code, on a shifted 2×2×2 mesh, with the ions' part from the harmonic modes at Γ. One soft mode can dominate that part in a cell, so these are medians over every cell.", "known_error": "These weren't themselves checked against measurements. In 356 oxide cells both constants were a median 2% above those of a method in VASP, whose static constant erred by about 25% against measured oxides. That one was 1.6 to 1.8 times too high for five of nine films with much La or Zr, and only 0.4 to 0.6 of the four highest measured constants, those of Nb₂O₅, SrTa₂O₆, LaLuO₃ and a bismuth borate.", "electronic_dielectric_constant": 5.32, "static_dielectric_constant": 26.3, "mean_born_charges_e": {"Hf": 4.66, "La": 4.24, "N": -3.25, "O": -2.71, "Zr": 4.74}}, "run_times": ["r²SCAN+rVV10 relaxation, perturbation theory with a field and Allen–Feldman sums in our DFT code, 6 runs (98 to 101 atoms): 710 to 880 s each on 16 vCPUs (AMD EPYC)."]}